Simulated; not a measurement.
{"material": "amorphous Sb₁₃Te₃₇S₂₇Se₂₃", "nominal_atomic_percent": {"S": 27.0, "Sb": 13.0, "Se": 23.0, "Te": 37.0}, "how_its_cells_were_made": "A learned potential (a NEP) cooled 6 melts of about 100 atoms (starting temperature 1200 K) at 0.7 K/ps, under 0.3 GPa, and another, PET-MAD, annealed them. VASP, in r²SCAN+rVV10 without spin, then relaxed each glass's atoms and volume at 0 K. The melts were cooled under a load, which was chosen to bring six trial glasses near their measured densities. So fast a quench leaves more disorder than a real glass has, and the composition may really crystallise or unmix.", "cell": "Number 6 of 6. One cell's values scatter about the glass's.", "atoms_in_the_cell": {"S": 27, "Sb": 14, "Se": 23, "Te": 38}, "structure": {"method": "A learned potential's quench, last relaxed in r²SCAN+rVV10 by our DFT code.", "cubic_cell_side_angstrom": 14.721, "positions_angstrom": {"S": [[2.83, 11.16, 1.76], [8.17, 1.52, 5.39], [11.46, 8.0, 9.14], [0.91, 11.99, 13.82], [13.05, 7.03, 3.5], [5.59, 12.41, 11.11], [3.79, 13.14, 7.84], [6.59, 6.19, 13.98], [1.46, 5.94, 1.9], [9.19, 10.9, 13.39], [4.86, 11.11, 5.05], [6.91, 11.17, 7.78], [5.98, 6.18, 10.52], [14.06, 9.74, 7.5], [7.06, 14.51, 8.59], [13.6, 0.02, 13.43], [1.41, 4.58, 6.99], [9.19, 4.09, 0.46], [12.37, 3.37, 3.56], [1.36, 2.55, 3.57], [2.12, 13.42, 10.79], [10.58, 6.68, 12.95], [12.28, 4.9, 10.53], [1.71, 9.5, 4.4], [10.65, 3.85, 6.87], [1.07, 14.43, 1.48], [0.19, 10.45, 10.76]], "Sb": [[12.67, 7.13, 11.5], [4.42, 14.26, 9.95], [2.95, 1.09, 2.34], [2.29, 11.28, 11.94], [10.42, 4.4, 12.1], [5.93, 13.17, 6.63], [7.42, 5.52, 1.53], [13.42, 2.07, 12.13], [3.36, 5.01, 3.58], [8.73, 2.42, 7.59], [4.57, 12.52, 3.0], [14.04, 1.88, 2.23], [7.64, 12.46, 9.77], [1.36, 14.42, 13.72]], "Se": [[7.58, 1.67, 10.97], [0.19, 6.86, 9.51], [4.44, 4.08, 1.37], [13.3, 0.13, 4.11], [12.02, 3.32, 13.88], [5.32, 3.02, 4.39], [11.34, 1.29, 10.65], [3.39, 9.03, 9.07], [7.21, 14.33, 3.02], [5.29, 2.92, 8.49], [11.57, 11.8, 10.25], [3.78, 8.35, 14.21], [14.34, 6.37, 13.6], [1.62, 1.48, 9.07], [10.96, 0.67, 0.98], [13.58, 13.37, 8.52], [9.15, 7.54, 1.83], [14.31, 4.35, 5.71], [4.21, 13.5, 0.03], [3.02, 14.14, 4.36], [6.8, 3.37, 12.45], [10.72, 0.2, 7.53], [1.2, 2.88, 14.35]], "Te": [[0.41, 0.24, 7.23], [7.17, 4.69, 6.45], [9.56, 14.17, 5.32], [8.88, 6.41, 7.95], [9.43, 0.35, 12.07], [12.57, 9.67, 0.64], [10.15, 9.84, 9.7], [3.95, 5.0, 9.72], [6.79, 7.9, 9.01], [2.83, 8.81, 2.2], [5.59, 9.87, 13.5], [12.45, 2.12, 7.01], [7.79, 13.05, 0.97], [2.29, 7.43, 10.79], [12.79, 6.48, 5.8], [1.68, 7.49, 5.7], [4.16, 7.81, 6.91], [7.36, 10.66, 4.53], [13.85, 10.9, 5.28], [7.87, 8.16, 13.51], [0.72, 4.02, 9.25], [11.71, 5.3, 2.31], [5.68, 0.78, 14.3], [11.16, 11.48, 5.86], [9.02, 4.6, 4.19], [13.39, 12.76, 2.69], [6.88, 10.45, 1.83], [10.73, 12.78, 1.65], [10.25, 10.36, 3.54], [2.46, 5.01, 14.66], [5.1, 7.42, 3.54], [11.38, 10.38, 12.79], [8.96, 7.36, 4.43], [4.28, 1.85, 6.4], [4.36, 2.64, 12.64], [0.16, 8.77, 14.17], [0.6, 11.42, 8.63], [8.72, 1.87, 1.57]]}}, "density": {"method": "The volume that VASP's r²SCAN+rVV10 gave after the learned potential's quench.", "known_error": "It was about 4% under the measured density in 32 chalcogenide glasses and films.", "g_per_cm3": 4.81}, "thermal_conductivity": {"method": "Calculated by the harmonic theory of Allen and Feldman, in r²SCAN+rVV10 without spin, by our plane-wave PAW DFT code. That relaxed the cell's atoms again at its volume, to 0.003 eV/Å, and found its force constants by perturbation theory, at 300 eV and Γ. They were interpolated to 4×4×4 wavevectors. The long-ranged forces of the Born charges are left out in this cell, where the filled and empty levels at that k-point, which may be a defect's, lie within 0.5 eV, and the levels there are smeared by 0.05 eV. A mode's diffusivity sums its couplings to the others by the heat flux, and we gave that sum's delta function a Gaussian's standard deviation of 0.33 meV, which is four spacings of the lower half of the modes. The modes have Bose–Einstein statistics, and the structure is frozen at every temperature. Anharmonicity, the long free paths of sound waves, any electrons' heat and a film's interfaces are left out.", "known_error": "It usually reads low, and it failed its check on changes. For about 35 chalcogenide glasses and films at room temperature, it gave a median of about 0.75 of the measured value, and 0.6 to 1.15 for eight in ten. Most bulk selenides read about 0.7, as did Ge₂Sb₂Te₅, the best-measured film, while one laboratory's films and two Te-rich glasses mostly read high. It followed the changes among bulk Ge–Ga–Se glasses, but among like tellurides it did worse than assuming none. Other temperatures are unchecked, and many such glasses soften or crystallise below 600 K.", "at_300_k_w_per_m_k": 0.138, "along_x_y_and_z_at_300_k_w_per_m_k": [0.146, 0.15, 0.118], "by_temperature_w_per_m_k": {"100 K": 0.129, "150 K": 0.134, "200 K": 0.136, "250 K": 0.137, "300 K": 0.138, "400 K": 0.138, "500 K": 0.139, "600 K": 0.139}}, "run_times": ["r²SCAN+rVV10 relaxation, perturbation theory and Allen–Feldman sums in our DFT code (102 atoms): 958 s on 16 vCPUs (AMD EPYC)."]}